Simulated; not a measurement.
{"formula": "C13H14BClN4O4", "space_group": "P-1", "property": "effective masses", "method": {"name": "r²SCAN+rVV10 without spin–orbit coupling or phonons, as the bare bands' conductivity masses, averaged over each edge's carriers at 300 K", "program": "The DFT code and BoltzTraP2 26.3.1"}, "notes": ["A carrier's mass is the harmonic mean over directions.", "The distance to the next band is the least at one k-point, among the states within 0.1 eV of the edge.", "A density-of-states mass gives the effective density of states at 300 K, and can lie under the conductivity mass where a band isn't parabolic.", "Values are capped at 50 mₑ. A heavier mass is only rough, and the interpolation's noise can make it far too light.", "Coordinates of k are in the reciprocal axes of the conventional cell.", "The remaining notes are on the crystal's structure and ground state.", "In a crystal of molecules, the gap in r²SCAN+rVV10 was typically 35 to 45% narrower than by G₀W₀ in our tests."], "caution": "Some of these results are doubtful; see the notes after them.", "structure": {"cell": {"a": 7.393, "b": 9.35, "c": 11.545, "alpha": 84.38, "beta": 74.59, "gamma": 68.68}, "sites": [["C", "2i", 0.0102, 0.2943, 0.3901], ["C", "2i", 0.0383, 0.1901, 0.3032], ["C", "2i", 0.0151, 0.7614, 0.8046], ["C", "2i", 0.0749, 0.5501, 0.6329], ["C", "2i", 0.0972, 0.6051, 0.826], ["C", "2i", 0.1302, 0.4959, 0.7406], ["C", "2i", 0.2539, 0.6757, 0.1608], ["C", "2i", 0.3784, 0.3987, 0.1263], ["C", "2i", 0.399, 0.5055, 0.3098], ["C", "2i", 0.3898, 0.8666, 0.5701], ["C", "2i", 0.4798, 0.3512, 0.3451], ["C", "2i", 0.5003, 0.122, 0.0915], ["C", "2i", 0.4914, 0.7704, 0.725], ["H", "2i", -0.0082, 0.8452, 0.8707], ["H", "2i", 0.051, 0.2542, 0.4742], ["H", "2i", 0.1004, 0.4672, 0.5654], ["H", "2i", 0.1363, 0.5688, 0.911], ["H", "2i", 0.1143, 0.7307, 0.227], ["H", "2i", 0.2257, 0.6701, 0.0741], ["H", "2i", 0.2891, 0.3249, 0.9192], ["H", "2i", 0.3044, 0.1132, 0.6893], ["H", "2i", 0.3288, 0.9471, 0.5046], ["H", "2i", 0.3536, 0.7392, 0.1547], ["H", "2i", 0.3716, 0.1419, 0.0554], ["H", "2i", 0.3682, 0.891, 0.9831], ["H", "2i", 0.4416, 0.6613, 0.4849], ["H", "2i", 0.4731, 0.9815, 0.854], ["B", "2i", 0.2265, 0.3182, 0.7609], ["O", "2i", 0.241, 0.2235, 0.674], ["O", "2i", 0.29, 0.2552, 0.8615], ["O", "2i", 0.3328, 0.4224, 0.0293], ["O", "2i", 0.37, 0.6224, 0.3643], ["N", "2i", 0.3486, 0.5188, 0.1996], ["N", "2i", 0.4105, 0.9063, 0.6726], ["N", "2i", 0.4617, 0.2517, 0.1664], ["N", "2i", 0.4523, 0.7147, 0.5557], ["Cl", "2i", 0.1422, -0.0058, 0.3285]], "relaxed_in": "r²SCAN+rVV10", "starting_structure": "a measured one from the Crystallography Open Database"}, "values": {"electron_mass_mₑ": 6.3, "electron_masses_by_direction_mₑ": {"at 14° from b": 3.5, "at 22° from the normal to the bc plane": 6.0, "at 3° from the normal to the ab plane": 38}, "electron_density_of_states_mass_mₑ": 4.9, "effective_density_of_conduction_states_at_300_K_per_cm3": 2.7e+20, "conduction_bottom_at": "zone-boundary point k = (0.5, 0.5, 0)", "distance_to_the_next_conduction_band_eV": 0.06, "hole_mass_mₑ": 18, "hole_masses_by_direction_mₑ": {"at 13° from a": 9.0, "at 13° from the normal to the ab plane": 23, "at 3° from the normal to the ac plane": "over 50"}, "hole_density_of_states_mass_mₑ": 11, "effective_density_of_valence_states_at_300_K_per_cm3": 9.1e+20, "valence_top_at": "near k = (0.5, 0.27, 0.6)", "distance_to_the_next_valence_band_eV": 0.0}, "ground_state": {"method": "r²SCAN+rVV10", "program": "dft", "energy_above_hull_meV_per_atom": 224, "magnetic_order": "none"}, "notes_on_the_results": {"notes": ["Holes, whose edge lies at a point near k = (0.5, 0.27, 0.6): 9.03 mₑ at 13° from a, 23.0 at 13° from the normal to the ab plane and 93 at 3° from the normal to the ac plane, with a harmonic mean of 18.2. Their density-of-states mass, with all bands and valleys, is 11.0 mₑ. At the edge's own wavevector, the next band lies 0.06 eV lower. Among the states within 0.1 eV of the edge, that vertical distance falls to zero.", "HSE06 puts the valence top at zone-boundary point k = (0.5, 0, 0.5), so the holes' masses may differ from these.", "The remaining notes are on the crystal's structure and ground state.", "Its volume ends 8% smaller than in the measured structure from which it began. The calculation leaves out thermal and zero-point expansion."], "on_the_method": {"known_error": "We have no test on crystals of molecules or on bands as narrow as its electrons' and holes', whose masses depend strongly on the functional, and whose real carriers often hop as small polarons."}}, "run_times": {"this_property": ["r²SCAN+rVV10 single point with band energies, 6 runs (74 atoms, 18 k-points): from 17 s (bands at 1 k-point) to 3.2 min (bands at 320 k-points) on 16 vCPUs, summing to 7.1 min.", "BoltzTraP2, band interpolation and Boltzmann transport (74 atoms, 6 bands, 307 irreducible k-points): 5 s on 4 vCPUs (AMD EPYC).", "Together these used 1.9 vCPU-hours."]}}